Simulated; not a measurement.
{"formula": "LiAg", "space_group": "Pm-3m", "property": "shifts of the vibrations at Γ with pressure", "method": {"name": "harmonic modes at Γ, from force constants by perturbation theory in r²SCAN, in cells with 2% less and more volume, with the shape and atoms relaxed", "program": "The DFT code, with our own scripts for the modes and their slopes", "known_error": "In our only test on a metal, Sb, the slope was nearly twice the measured one, while in 14 insulators without moments, half of 62 measured slopes, all under 10 cm⁻¹ per GPa, were met within 0.4."}, "notes": ["A Grüneisen parameter is −d ln ν/d ln V, and a slope is that times the frequency over the bulk modulus, both at zero pressure and 0 K.", "In our tests on 20 non-magnetic metals in r²SCAN, 1.5 times the k-points along each axis changed the highest line's Grüneisen parameter by 3% or less in 18, and by 10 and 14% in the other two.", "In our tests, two codes' Grüneisen parameters differed by up to 0.15 for lines above 170 cm⁻¹, and mostly by up to 0.4 for those from 90 to 150, and none under 90 was compared.", "The k-points can move a metal's low modes far: in our tests a denser mesh raised one by half in one metal, and made a large imaginary one real in another.", "The remaining notes are on the crystal's structure and ground state.", "A real form can lie above another if it is made at high pressure or temperature. DFT can also misrank two forms, as r²SCAN puts rutile above anatase, and hcp Co above bcc."], "caution": "Some of these results are doubtful; see the notes after them.", "structure": {"cell": {"a": 3.143}, "sites": [["Li", "1a", 0, 0, 0], ["Ag", "1b", 0.5, 0.5, 0.5]], "relaxed_in": "r²SCAN", "starting_structure": "a measured one from the Crystallography Open Database"}, "values": {"highest_mode_slope_cm-1_per_GPa": 10.5, "highest_mode_gruneisen_parameter": 1.49, "least_gruneisen_parameter_of_modes_from_50_cm-1": 1.49, "modes": [{"frequency_cm-1": 323, "symmetry": "T1u", "allowed_in": "infrared", "gruneisen_parameter": 1.49, "slope_cm-1_per_GPa": 10.5, "kinetic_energy_and_motion": "Li 94%"}], "bulk_modulus_GPa": 46}, "ground_state": {"method": "r²SCAN", "program": "dft", "energy_above_hull_meV_per_atom": 11, "magnetic_order": "none"}, "notes_on_the_results": {"notes": ["If it's really a metal, free electrons largely hide the infrared lines.", "A separate calculation of its harmonic spectrum, by frozen waves, found no imaginary mode at its own wavevectors.", "The remaining notes are on the crystal's structure and ground state.", "The crystal lies 11 meV per atom above another structure of this formula, one from Alexandria in space group I4_1/amd."]}, "run_times": {"this_property": ["r²SCAN relaxation in a fixed cell, 3 runs (2 atoms, 6,912 k-points, 1 step): 7 to 19 s each on 4 vCPUs, summing to 33 s.", "r²SCAN DFPT Γ-point phonons with their ground state, 3 runs (2 atoms, 6,912 k-points): 10 to 26 s each on 16 vCPUs, summing to 61 s.", "Together these used 18 vCPU-minutes."]}}